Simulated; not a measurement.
{"formula": "Ca2Pd4GaSn3", "space_group": "P-4m2", "property": "relaxed structure and formation energy", "method": {"name": "r²SCAN", "program": "dft", "known_error": "On alloys and other crystals with few anions or none in our tests, it missed measured formation enthalpies by 0.05 eV per atom and volumes by 1.5% on average. Its competing phases and elements may have used any of our builds. Put on one zero, their energies agreed within 0.13 meV per atom in nine of ten, but about one magnetic run in fifty ended in another state."}, "notes": ["A learned potential took the relaxation's first steps, and DFT finished it. No distortion of lower symmetry was looked for, except any that an order of spins or orbitals brings, so the crystal may be unstable against one.", "The values with spin–orbit coupling rest on a further run, with no atom moved. All the others leave it out.", "The hull is built from a list of measured and predicted phases of these elements, in the same method. Most of those were relaxed by a learned potential and then loosely by DFT, which in a few left the potential's cell as it was.", "In our tests the cohesive energies of 22 transition metals missed by 0.4 eV per atom on average, and a compound carries its elements' errors in proportion.", "The states at the Fermi level are averaged over about 0.1 eV.", "A label such as Pd1 counts that element's sites, in the structure's order.", "Our list of phases has no other structure of this formula, so none was compared.", "r²SCAN puts grey tin, the reference for Sn, about 0.1 eV per atom too far below white tin, the metal (against the real difference in Mehl et al., arXiv:2010.07168). So a metal's formation energy can be about 0.1 eV too high for each Sn atom, as our fit to measured intermetallics also finds, with a wide scatter. That changes its energy above the hull only where elemental Sn is a competing phase."], "structure": {"cell": {"a": 4.421, "c": 10.961}, "sites": [["Ca", "2g", 0, 0.5, 0.2535], ["Pd", "1a", 0, 0, 0], ["Pd", "1b", 0.5, 0.5, 0], ["Pd", "2g", 0, 0.5, 0.6291], ["Ga", "1c", 0.5, 0.5, 0.5], ["Sn", "1d", 0, 0, 0.5], ["Sn", "2g", 0, 0.5, 0.8677]], "relaxed_in": "r²SCAN", "before_relaxation": {"source": "a guess, made by putting other elements into a known structure and scaling its cell", "space_group": "P-4m2", "cell": {"a": 4.455, "c": 10.994}, "sites": [["Ca", "2g", 0, 0.5, 0.2506], ["Pd", "1a", 0, 0, 0], ["Pd", "1b", 0.5, 0.5, 0], ["Pd", "2g", 0, 0.5, 0.6331], ["Ga", "1c", 0.5, 0.5, 0.5], ["Sn", "1d", 0, 0, 0.5], ["Sn", "2g", 0, 0.5, 0.8675]]}}, "values": {"formation_energy_eV_per_atom": -0.699, "energy_above_hull_meV_per_atom": 41, "cohesive_energy_eV_per_atom": 4.02, "band_gap_eV": 0.0, "states_at_fermi_level_per_eV_per_atom": 0.51, "unenhanced_sommerfeld_coefficient_mJ_per_K2_per_mol_of_atoms": 1.2, "density_g_per_cm3": 7.22, "volume_Å3_per_atom": 21.43, "magnetic_order": "none", "formation_energy_with_spin_orbit_eV_per_atom": -0.696, "band_gap_with_spin_orbit_eV": 0.0, "states_at_fermi_level_with_spin_orbit_per_eV_per_atom": 0.51, "dimensions_of_bonding": 3, "is_polar": false, "nearest_neighbours_Å": {"Pd–Ga": 2.62, "Pd–Sn": 2.62, "Ca–Pd": 3.38}, "neighbours": {"Ca": "8 Pd (4 at 3.38 and 4 at 3.55 Å), 6 Sn (4 at 3.40 and 2 at 3.49 Å) and 2 Ga at 3.49 Å", "Pd1 and Pd2": "4 Sn at 2.64 Å, 4 Pd at 3.13 Å and 4 Ca at 3.55 Å", "Pd3": "3 Sn at 2.62 Å, 2 Ga at 2.62 Å and 4 Ca at 3.38 Å", "Ga": "4 Pd at 2.62 Å, 4 Sn at 3.13 Å and 4 Ca at 3.49 Å [distorted cuboctahedron]", "Sn1": "4 Pd at 2.62 Å, 4 Ga at 3.13 Å and 4 Ca at 3.49 Å [distorted cuboctahedron]", "Sn2": "5 Pd (1 at 2.62 and 4 at 2.64 Å) and 4 Ca at 3.40 Å"}, "lowest_mixture_of_other_formulas": [{"formula": "CaPdSn", "space_group": "Pnma", "share_of_atoms": 0.375, "formation_energy_eV_per_atom": -0.843, "structure_is_from": "the Materials Project"}, {"formula": "CaPd6Ga4", "space_group": "P-6m2", "share_of_atoms": 0.275, "formation_energy_eV_per_atom": -0.76, "structure_is_from": "Alexandria"}, {"formula": "Ca2Pd3Sn5", "space_group": "Cmc2_1", "share_of_atoms": 0.25, "formation_energy_eV_per_atom": -0.661, "structure_is_from": "Alexandria"}, {"formula": "PdSn", "space_group": "Pnma", "share_of_atoms": 0.1, "formation_energy_eV_per_atom": -0.503, "structure_is_from": "the Materials Project"}], "energy_above_that_mixture_meV_per_atom": 41}, "notes_on_the_results": {"notes": ["The formation energy is relative to fcc Ca, fcc Pd (ferromagnetic in r²SCAN, unlike the real metal; the moments lower that metal by about 10 meV per Pd atom), α-Ga and grey Sn.", "No lower state came from starting with parallel or opposed spins."]}, "run_times": {"relaxation_and_ground_state": ["The learned potential PET-MAD, first guess at the structure, which DFT may not use (10 atoms): 10 s on 4 vCPUs (AMD EPYC).", "r²SCAN single point, 8 runs: from 13 s (10 atoms, 144 k-points, light settings) to 44 s (20 atoms, 72 k-points, spin-polarised, light settings) on 4 vCPUs, summing to 3.3 min.", "r²SCAN single point, 2 runs (20 atoms, 72 k-points, spin-polarised, light settings): 14 to 32 s each on 16 vCPUs (AMD EPYC).", "r²SCAN relaxation (10 atoms, 192 k-points, 6 steps): 14 s on 16 vCPUs (AMD EPYC).", "r²SCAN single point with band energies (10 atoms, 200 k-points, bands at 121 k-points): 10 s on 16 vCPUs (AMD EPYC).", "r²SCAN single point with density of states (10 atoms, 147 k-points, 1,176-point k-mesh for the density of states): 15 s on 16 vCPUs (AMD EPYC).", "r²SCAN+SOC single point with density of states (10 atoms, 147 k-points, 1,176-point k-mesh for the density of states): 49 s on 16 vCPUs (AMD EPYC).", "Together these used 50 vCPU-minutes."]}}